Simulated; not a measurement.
{"formula": "BaZnCl4", "space_group": "Pnna", "property": "band gap", "method": {"name": "HSE06, without phonons or spin–orbit coupling, but for the values that name the coupling", "program": "dft"}, "structure": {"cell": {"a": 7.237, "b": 9.762, "c": 9.485}, "sites": [["Ba", "4d", 0.1796, 0.25, 0.25], ["Zn", "4c", 0.25, 0, 0.6786], ["Cl", "8e", 0.0033, 0.5397, 0.314], ["Cl", "8e", 0.163, 0.685, 0.9486]], "relaxed_in": "r²SCAN+rVV10", "starting_structure": "a calculated one from the Materials Project"}, "values": {"band_gap_eV": 6.27, "gap_type": "direct", "valence_top_at": "Γ", "conduction_bottom_at": "Γ", "least_direct_gap_eV": 6.27, "band_gap_with_spin_orbit_eV": 6.26}, "ground_state": {"method": "r²SCAN+rVV10", "program": "dft", "energy_above_hull_meV_per_atom": 0, "band_gap_eV": 5.36, "magnetic_order": "none"}, "notes_on_the_results": {"notes": ["The gap with spin–orbit coupling is HSE06's, less the 0.01 eV that the coupling takes from the gap in r²SCAN on this structure."], "on_the_method": {"known_error": "In our tests on 19 halides to which it gave over 6 eV, HSE06 was 2 eV narrower than the measured gap on average."}}, "run_times": {"this_property": ["HSE06 single point with band energies (24 atoms, 12 k-points, bands at 6 k-points): 23 s on 32 vCPUs (AMD EPYC).", "r²SCAN single point (24 atoms, 16 k-points): 23 s on 4 vCPUs (AMD EPYC).", "r²SCAN single point (24 atoms, 72 k-points): 11 s on 16 vCPUs (AMD EPYC).", "r²SCAN single point with band energies (24 atoms, 16 k-points, bands at 47 k-points): 17 s on 16 vCPUs (AMD EPYC).", "r²SCAN single point with band energies (24 atoms, 16 k-points, bands at 4 k-points): 12 s on 4 vCPUs (AMD EPYC).", "r²SCAN+SOC single point with band energies (24 atoms, 16 k-points, with a search for the band edges over many further k-points): 26 s on 16 vCPUs (AMD EPYC).", "Together these used 29 vCPU-minutes.", "Of these, the runs added for a study of the band edges with spin–orbit coupling (methods run: r²SCAN, r²SCAN+SOC) used 17 vCPU-minutes.", "A calculation may also rest on runs that weren't added for it."]}}